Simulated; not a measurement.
{"formula": "Co2FeS4", "space_group": "Fd-3m", "property": "relaxed structure and formation energy", "method": {"name": "r²SCAN", "program": "dft", "known_error": "On compounds other than oxides and halides in our tests, it missed measured formation enthalpies by 0.06 eV per atom and volumes by 1.6% on average. Its competing phases and elements may have used any of our builds. Put on one zero, their energies agreed within 0.13 meV per atom in nine of ten, but about one magnetic run in fifty ended in another state."}, "notes": ["A learned potential took the relaxation's first steps, and DFT finished it. No distortion of lower symmetry was looked for, except any that an order of spins or orbitals brings, so the crystal may be unstable against one.", "The hull is built from a list of measured and predicted phases of these elements, in the same method. Most of those were relaxed by a learned potential and then loosely by DFT, which in a few left the potential's cell as it was.", "In our tests the cohesive energies of 22 transition metals missed by 0.4 eV per atom on average, and a compound carries its elements' errors in proportion.", "r²SCAN's large moments can open a gap in a chalcogenide or pnictide of Fe, Co or Ni that is really a metal, as FeSe is, though a real gap may also be over twice as wide.", "r²SCAN can choose the wrong magnetic order, or give one to a crystal that really has none."], "caution": "Some of these results are doubtful; see the notes after them.", "values": {"formation_energy_eV_per_atom": -0.525, "energy_above_hull_meV_per_atom": 21, "cohesive_energy_eV_per_atom": 4.23, "band_gap_eV": 0.11, "gap_is_direct": false, "least_direct_gap_eV": 0.33, "density_g_per_cm3": 4.65, "volume_Å3_per_atom": 15.42, "magnetic_order": "antiferromagnetic", "kind_of_order_is_decided_in_this_method": false, "net_moment_μB_per_formula_unit": 0.0, "dimensions_of_bonding": 3, "is_polar": false, "nearest_neighbours_Å": {"Co–S": 2.26, "Fe–S": 2.27}, "neighbours": {"Co": "6 S at 2.26 Å [CoS₆ octahedron, angles 84 to 96°]", "Fe": "4 S at 2.27 Å [FeS₄ tetrahedron]", "S": "3 Co at 2.26 Å and 1 Fe at 2.27 Å"}, "shortest_distances_of_other_pairs_Å": {"Co–Co": 3.37, "Co–Fe": 3.95}, "lowest_mixture_of_other_formulas": [{"formula": "Co3S4", "space_group": "Fd-3m", "share_of_atoms": 0.667, "formation_energy_eV_per_atom": -0.541, "structure_is_from": "the Materials Project"}, {"formula": "Fe4S5", "space_group": "P4/n", "share_of_atoms": 0.286, "formation_energy_eV_per_atom": -0.563, "structure_is_from": "Alexandria"}, {"formula": "FeS2", "space_group": "Pnnm", "share_of_atoms": 0.048, "formation_energy_eV_per_atom": -0.518, "structure_is_from": "the Materials Project"}], "energy_above_that_mixture_meV_per_atom": 21}, "structure": {"origin_choice": 2, "cell": {"a": 9.522}, "sites": [["Co", "16c", 0, 0, 0], ["Fe", "8b", 0.375, 0.375, 0.375], ["S", "32e", 0.2371, 0.2371, 0.2371]], "relaxed_in": "r²SCAN", "before_relaxation": {"source": "a calculated one from the Open Quantum Materials Database", "space_group": "Fd-3m", "origin_choice": 2, "cell": {"a": 9.271}, "sites": [["Co", "16c", 0, 0, 0], ["Fe", "8b", 0.375, 0.375, 0.375], ["S", "32e", 0.2439, 0.2439, 0.2439]]}}, "notes_on_the_results": {"notes": ["Through its 6 S, Co shares edges with 6 Co, and corners with 6 Fe. Through its 4 S, Fe shares corners with 12 Co.", "The formation energy is relative to ferromagnetic fcc Co (lower in r²SCAN than its usual form), ferromagnetic bcc Fe and orthorhombic S₈.", "The FeS₂ in the mixture lies 11 meV per atom below its usual form, which is in space group Pa-3 (COD 7700358).", "Another structure of this formula, one built by analogy with a form of Ni₂FeS₄, in space group Imma, lies 41 meV per atom above the crystal.", "The relaxed crystal is itself among the listed phases, one built by analogy.", "The magnetic order is undecided, since the states that were compared may fill their orbitals differently.", "A distortion to a lower symmetry strains the crystal by up to 0.5% and shifts atoms by up to 0.01 Å, which is averaged out in the structure that is given.", "The band gap is indirect, from L to a point near k = (1, 0.08, 0). The least direct gap lies at a point near k = (0.51, 0.51, 0). Here k is in the reciprocal axes of the conventional cell."]}, "run_times": {"relaxation_and_ground_state": ["The learned potential PET-OMat, first guess at the structure, which DFT may not use (14 atoms): 11 s on 4 vCPUs (AMD EPYC).", "r²SCAN single point, 10 runs (14 atoms): from 9 s (6×6×6 k-mesh, light settings) to 36 s (5×5×5 k-mesh, spin-polarised, light settings) on 4 vCPUs (AMD EPYC), summing to 3.7 min.", "r²SCAN single point, 16 runs (spin-polarised, light settings): from 9 s (14 atoms, 192 k-points) to 44 s (28 atoms, 96 k-points) on 16 vCPUs (AMD EPYC), summing to 5.8 min.", "r²SCAN relaxation, 4 runs (14 atoms, spin-polarised): from 20 s (6×6×6 k-mesh, 2 steps) to 2.0 min (432 k-points, 4 steps) on 16 vCPUs (AMD EPYC), summing to 4.0 min.", "r²SCAN single point, 13 runs (14 atoms, spin-polarised): from 16 s (5×5×5 k-mesh, light settings) to 3.3 min (6×6×6 k-mesh, light settings) on 4 vCPUs (AMD EPYC), summing to 14 min.", "r²SCAN single point (14 atoms, 432 k-points, spin-polarised): 48 s on 16 vCPUs (AMD EPYC).", "r²SCAN relaxation, 8 runs (14 atoms, spin-polarised): from 12 s (192 k-points, 6 steps) to 18 s (432 k-points, 2 steps) on 16 vCPUs (AMD EPYC), summing to 2.0 min.", "r²SCAN single point with band energies, 2 runs (14 atoms, 192 k-points, spin-polarised): 12 s (bands at 19 k-points) and 22 s (bands at 60 k-points) on 16 vCPUs (AMD EPYC).", "r²SCAN single point with band energies (14 atoms, 192 k-points, bands at 10 k-points, spin-polarised): 56 s on 4 vCPUs (AMD EPYC).", "Together these used 4.8 vCPU-hours."]}}